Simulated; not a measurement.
{"formula": "CaGa2Sb2O7", "space_group": "R32", "property": "Mössbauer parameters", "of": {"nucleus": "121Sb"}, "method": {"name": "r²SCAN", "program": "dft", "known_error": "In our tests its isomer shifts missed 16 measured ones by 0.5 mm/s on average, and its quadrupole couplings missed 83 measured ones of various elements, three of them Sb's, by 10% in the median."}, "notes": ["The parameters are for atoms at rest. Velocities are for the γ ray of 37.13 keV. The coupling is eQVzz, for the ground level's tabulated quadrupole moment Q of −543 mb (Stone, IAEA, INDC(NDS)-0833, 2021).", "The isomer shift is against InSb, from the density at the nucleus by a straight line that is fitted to the measured shifts of 16 sites. In our tests that line put InSb itself at +0.47 mm/s, and not at zero. How well it ranks similar crystals hasn't been tested.", "Spin–orbit coupling is left out, which can move the gradients at and beside Sb. In our tests it moved some heavy elements' by next to nothing, and Bi's in Bi₂Se₃ by over half.", "The remaining notes are on the crystal's structure and ground state.", "The gap in r²SCAN is typically 20 to 30% too narrow, by our tests."], "structure": {"cell": {"a": 5.334, "c": 23.166}, "sites": [["Ca", "3a", 0, 0, 0], ["Ga", "6c", 0, 0, 0.4221], ["Sb", "6c", 0, 0, 0.2237], ["O", "3b", 0, 0, 0.5], ["O", "18f", 0.0115, 0.6446, 0.9361]], "relaxed_in": "r²SCAN", "starting_structure": "a calculated one, made by putting other elements into a structure from the Materials Project or the Crystallography Open Database and relaxing it with the learned potential PET-OMat"}, "values": {"sites": {"Sb": {"isomer_shift_mm_per_s": -2.27, "quadrupole_coupling_mm_per_s": 15.05, "Vzz_1e21_V_per_m2": -34.3, "asymmetry": 0, "Vzz_axis": "along c"}}}, "ground_state": {"method": "r²SCAN", "program": "dft", "energy_above_hull_meV_per_atom": 56, "magnetic_order": "none"}, "notes_on_the_results": {"notes": ["By Löwdin's projections, Sb's valence shell holds 1.60 s and 1.92 p electrons, of which the p orbital along the axis of Vzz holds 0.87 electrons, and the two across it 0.52 each on average. These counts move charge from anions to cations, so they compare only between sites with like neighbours, and to about 0.03 electron. In our tests such counts followed large changes of a gradient, but not always those of about 10%. In a few test crystals an s electron was worth about −19 mm/s of shift, and a p electron +1."]}, "run_times": {"this_property": ["r²SCAN single point with electric field gradients (12 atoms, 196 k-points): 13 s on 4 vCPUs (AMD EPYC).", "r²SCAN single point (12 atoms, 196 k-points): 16 s on 4 vCPUs (AMD EPYC).", "Together these used 1.9 vCPU-minutes."]}}